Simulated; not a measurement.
{"formula": "K3LiV2Cl9", "space_group": "C2/m", "property": "band gap", "method": {"name": "HSE06, without phonons or spin–orbit coupling", "program": "dft", "known_error": "In our tests on 44 magnetic insulators of 3d metals, HSE06 missed the measured gap, mostly an edge of absorption, by 0.7 eV on average, and was usually too wide."}, "notes": ["Whether the gap is direct is judged in the zone of the magnetic cell, which is twice as large as the crystal's primitive cell and folds its bands.", "HSE06 can hold up moments and open a false gap in a compound that is really a metal, as many with one d electron or a mixed valence are.", "The remaining notes are on the crystal's structure and ground state.", "r²SCAN+U can choose the wrong magnetic order, or give one to a crystal that really has none.", "With a U, an order of the d orbitals can distort a crystal far more than it really does."], "caution": "Some of these results are doubtful; see the notes after them.", "structure": {"cell": {"a": 12.119, "b": 6.934, "c": 8.56, "beta": 90.72}, "sites": [["K", "2a", 0, 0, 0], ["K", "4i", 0.3335, 0, 0.6509], ["Li", "2c", 0, 0, 0.5], ["V", "4i", 0.3332, 0, 0.17], ["Cl", "2b", 0, 0.5, 0], ["Cl", "4e", 0.25, 0.25, 0], ["Cl", "4i", 0.169, 0, 0.3262], ["Cl", "8j", 0.0853, 0.2546, 0.6729]], "relaxed_in": "r²SCAN+U (U = 1 eV on V)", "starting_structure": "a calculated one from the Alexandria database"}, "values": {"band_gap_eV": 0.5, "gap_type": "indirect", "least_direct_gap_eV": 0.53, "sizes_of_the_largest_moments_within_atomic_spheres_μB": {"V": 2.36}}, "ground_state": {"method": "r²SCAN+U", "program": "dft", "energy_above_hull_meV_per_atom": 33, "band_gap_eV": 0.0, "magnetic_order": "antiferromagnetic"}, "notes_on_the_results": {"notes": ["HSE06's state is the lower of two that were found with the d or f orbitals filled differently, by 2 meV per atom.", "The remaining notes are on the crystal's structure and ground state.", "The crystal's relaxation began in space group P-3m1 with 15 atoms in the primitive cell, and didn't keep that symmetry.", "The ground state's Fermi level lies about 0.1 eV below a gap of about 1.7 eV, with 2 holes between them for every 30 atoms.", "The crystal comes out as a metal with its U, which suits insulators: a U favours moments, and an order of charges or orbitals that would open a gap can be missed."]}, "run_times": {"this_property": ["HSE06 single point with band energies, 3 runs (30 atoms, 16 k-points, spin-polarised): from 93 s (bands at 5 k-points) to 3.9 min (bands at 14 k-points) on 32 vCPUs (Intel Xeon), summing to 7.1 min.", "PBEsol+U single point, 2 runs (30 atoms, 9 k-points, spin-polarised): 30 to 55 s each on 4 vCPUs (Intel Xeon).", "PBEsol+U search for the lowest filling of the orbitals (30 atoms, 9 k-points, spin-polarised, light settings): 8.8 min on 4 vCPUs (Intel Xeon).", "Together these used 4.5 vCPU-hours."]}}